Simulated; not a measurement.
{"property": "core-level binding energies and their shifts (XPS)", "surface": "Ru(0001), with a full layer of H in fcc hollows", "species": "HfCp(NMe2)3 ((cyclopentadienyl)tris(dimethylamido)hafnium), after a reaction on the surface. It has become C11H24HfN3 (with H from the slab, with no bond to the surface). Within the slab 3 Ru–H bonds opened.", "structure_from": "r²SCAN+rVV10 in our DFT code relaxed it, after a search with a learned potential. That search was for the whole adsorbate and met this product on the way, so other products may lie lower, and the barrier to it wasn't calculated. In that functional it lies at -1.42 eV from the clean slab and the free adsorbate.", "series": ["Core levels of the products of the adsorption of compounds of Hf on Ru(0001), with a full layer of H in fcc hollows, changing the ligands", "Core levels of the products of the adsorption of HfCp(NMe2)3 on Ru(0001), changing how the surface is ended"], "slab": "The slab was cut from the bulk crystal, with 4 atomic layers. The lowest 2 are held at the bulk's places. Here its cell has 64 Ru, 39 H, Hf, 11 C and 3 N in all, on 1.01 nm², which makes 0.99 of the added species per nm².", "definition": "A binding energy is the energy that takes one electron out of that atom's core shell, with the other electrons relaxed and the nuclei held, as in the main line of an X-ray photoelectron spectrum (XPS). It counts from the Fermi level. For a shift from a gas, the clean face's work function is added. A shift is this line less the other, so that a positive one is a higher binding energy. Its initial-state part is the change in the depth of the shell's Kohn–Sham level without a hole, and its final-state part is the rest, which is negative where the hole is better screened. Satellites, multiplets and vibrations are left out.", "method": "Plane-wave PAW DFT in VASP 6.6.1, in r²SCAN, RPBE and PBEsol, all on that one structure, with a cutoff of 450 eV, real-space projectors, Gaussian smearing of 0.15 eV, a shifted 3×3 mesh, and the Coulomb kernel cut off across the vacuum. The PAW files are Ru, H, Hf_sv_GW, C and N_GW. Each energy is the difference of two self-consistent total energies, with and without the hole (ΔSCF). The hole is spherical and has no spin, and the rest of the core is frozen. The runs have no spin. The electron goes to the Fermi level. Our own classical correction, for a charge and its mirror image with the calculated dipole, takes out the repulsion of the hole's periodic images. Charges are Bader's, from critic2, and count the hole's own. They're only a rough guide to a shift, since a hole makes its atom's basin swell, and the border between two atoms of one element moves easily. So a species' gain of Bader electrons overstates what the hole draws from the slab, most of all where its atom is bonded to the surface. A bond here is a distance within about 0.4 Å of the sum of two covalent radii.", "scale": "The calculation gives only differences, so each functional is made to match one measured line of each element, which no shift depends on: Hf 4f7/2 at 14.2 eV from the Fermi level in hafnium (as given by the X-Ray Data Booklet); N 1s at 405.52 eV in NH3 gas (as given by Jana and Herbert, 2023); C 1s at 290.84 eV in CH4 gas (as given by Wang and Chong, 2025); Ru 3d5/2 at 280 eV from the Fermi level in ruthenium (as given by the X-Ray Data Booklet).", "known_errors": "Our lab check was on faces of metals, clean and with atoms or small molecules. r²SCAN missed 19 measured shifts of the substrate's own top atoms by 0.07 eV on average, or 20% of their mean size (RPBE by 0.06 eV and PBEsol by 0.06 eV), and by 0.1 at most, and had the right sign in 15 of the 15 of 0.2 eV or more. It missed 34 binding energies by 0.20 eV on average, or 0.05% (RPBE by 0.26 eV and PBEsol by 0.27 eV), and by 0.7 at most. In a change of those from one species or surface to another it missed by 0.29 eV, or 23% of the changes' mean size. That met our own marks. It had no case like this one, with such a species on this sort of substrate, so these values' errors may be larger. A transition metal's own line in a compound is less sure: r²SCAN missed 6 measured shifts of Ti, Cr, Fe and Co between gases by 0.45 eV on average, or 18% (HSE06 by 0.30 eV). The scale of Hf is set in a metallic crystal, and carries over to other materials less well. On such scales r²SCAN's binding energies of gases were off from measurements by -0.1 to +0.1 eV for Sn, -1.2 to -0.3 eV for Ti, -1.1 to -0.3 eV for Cr, +0.3 to +0.4 eV for Fe and +0.2 to +0.9 eV for Co (at most 0.3%), and no other element was tested. A distance between such a line and another element's has that error too, and shifts between like compounds should be surer. On the molecules by which we chose the PAW files, r²SCAN's shifts differed on average from those of all-electron PySCF, whose whole core relaxes, by 0.04 eV for Hf (2%; 3 molecules; 0.25 eV in the final-state part alone), 0.04 eV for N (1%; 8 molecules; 0.02 eV in the final-state part alone), 0.05 eV for C (1%; 10 molecules; 0.03 eV in the final-state part alone) and 0.34 eV for Ru (5%; 3 molecules; 0.07 eV in the final-state part alone). In tests on Al, Cu or Ru, a line moved by 0.02 eV on average and 0.07 at most with the holes twice as far apart, at the same coverage (6 holes, in PBEsol); by 0.01 eV on average and 0.02 at most with a finer k-mesh (6 holes, in PBEsol); by 0.04 eV on average and 0.14 at most with a cutoff of 600 eV and exact projectors (6 holes, in r²SCAN). At the top of a tall species the holes' distance moved one by 0.11 eV. No thicker slab of a metal was tested. No shift of a surface species from a free molecule was checked against measurements, and such a one also has the error of the face's vacuum level. The lines are for this coverage, and include the field of the species in the other cells. In three PBEsol tests outside metals, a quarter of the coverage moved a line by 0.14 to 0.37 eV, or 14 to 27% of the species' change to the vacuum level. A line also depends on its structure: bonds 0.02 Å shorter moved one molecule's Hf 4f by 0.22 eV.", "substrate": {"about": "Its own lines are of a hole in a supercell of 96 atoms of the bulk crystal, at the slab's calculated lattice. The scales' crystals have lattices of their own, so even a pure metal's line can differ a little from the one that sets its scale.", "binding_energy_eV": {"Ru 3d5/2": {"r²SCAN": 279.99, "RPBE": 280.0, "PBEsol": 279.99}}, "clean_face's_work_function_eV": {"r²SCAN": 5.0, "RPBE": 4.84, "PBEsol": 5.03}, "work_function_with_the_species_in_r²SCAN_eV": 2.49}, "lines": [{"line": "Hf 4f7/2", "atom": "Hf1", "which_is": "Hf in C11H24HfN3 (which has no bond to the surface), bonded to 3 N and 5 C", "atoms_like_it_with_itself": 1, "bond_lengths_ang": {"N": [1.99, 2.04, 2.31], "C": [2.47, 2.48, 2.48, 2.51, 2.52]}, "height_over_the_clean_face's_outermost_heavy_atom_ang": 4.7, "doubt": "With a hole in every cell the work function is under 2 eV, so the species probably draws too many electrons. In one such test, putting the holes twice as far apart cut those by 30%, and the line by 0.11 eV. The hole draws much of an electron from the slab, although its species has no bond to the surface. That state may be weak in a spectrum, whose main line would then lie higher.", "binding_energy_eV": {"r²SCAN": 16.58, "RPBE": 16.41, "PBEsol": 16.23}, "shifts": [{"from": "free HfCp(NMe2)3's Hf bonded to 3 N and 5 C", "eV": {"r²SCAN": 1.13, "RPBE": 1.01, "PBEsol": 1.09}, "initial-state_part_in_r²SCAN_eV": 2.92, "final-state_part_in_r²SCAN_eV": -1.79}], "in_r²SCAN": {"bader_charge_without_and_with_the_hole_e": [2.25, 2.06], "species'_gain_of_bader_electrons_with_the_hole": 0.85, "correction_for_the_hole's_images_already_included_eV": -0.02}}, {"line": "N 1s", "atom": "N2", "which_is": "N in C11H24HfN3 (which has no bond to the surface), bonded to H, 2 C and Hf", "atoms_like_it_with_itself": 1, "bond_lengths_ang": {"H": [1.04], "C": [1.49, 1.49], "Hf": [2.31]}, "height_over_the_clean_face's_outermost_heavy_atom_ang": 3.4, "doubt": "With a hole in every cell the work function is under 2 eV, so the species probably draws too many electrons. In one such test, putting the holes twice as far apart cut those by 30%, and the line by 0.11 eV. The hole draws much of an electron from the slab, although its species has no bond to the surface. That state may be weak in a spectrum, whose main line would then lie higher.", "binding_energy_eV": {"r²SCAN": 400.9, "RPBE": 400.89, "PBEsol": 400.84}, "shifts": [{"from": "free HfCp(NMe2)3's N bonded to 2 C and Hf (the mean of 3 such atoms, at 402.88 eV in r²SCAN, which lie from 402.71 to 402.98)", "eV": {"r²SCAN": 3.03, "RPBE": 2.91, "PBEsol": 2.79}, "initial-state_part_in_r²SCAN_eV": 4.27, "final-state_part_in_r²SCAN_eV": -1.24}], "in_r²SCAN": {"bader_charge_without_and_with_the_hole_e": [-1.23, -1.24], "species'_gain_of_bader_electrons_with_the_hole": 0.5, "correction_for_the_hole's_images_already_included_eV": -0.06}}, {"line": "C 1s", "atom": "C3", "which_is": "C in C11H24HfN3 (which has no bond to the surface), bonded to 3 H and N", "atoms_like_it_with_itself": 1, "bond_lengths_ang": {"H": [1.09, 1.1, 1.1], "N": [1.45]}, "height_over_the_clean_face's_outermost_heavy_atom_ang": 3.9, "doubt": "With a hole in every cell the work function is under 2 eV, so the species probably draws too many electrons. In one such test, putting the holes twice as far apart cut those by 30%, and the line by 0.11 eV. The hole draws much of an electron from the slab, although its species has no bond to the surface. That state may be weak in a spectrum, whose main line would then lie higher.", "binding_energy_eV": {"r²SCAN": 286.44, "RPBE": 286.38, "PBEsol": 286.29}, "shifts": [{"from": "free HfCp(NMe2)3's C bonded to 3 H and N", "eV": {"r²SCAN": 0.7, "RPBE": 0.55, "PBEsol": 0.59}, "initial-state_part_in_r²SCAN_eV": 1.97, "final-state_part_in_r²SCAN_eV": -1.27}], "in_r²SCAN": {"bader_charge_without_and_with_the_hole_e": [0.36, -0.76], "species'_gain_of_bader_electrons_with_the_hole": 0.46, "correction_for_the_hole's_images_already_included_eV": -0.06}}, {"line": "C 1s", "atom": "C4", "which_is": "C in C11H24HfN3 (which has no bond to the surface), bonded to 3 H and N", "atoms_like_it_with_itself": 5, "bond_lengths_ang": {"H": [1.09, 1.1, 1.1], "N": [1.45]}, "height_over_the_clean_face's_outermost_heavy_atom_ang": 7.1, "doubt": "With a hole in every cell the work function is under 2 eV, so the species probably draws too many electrons. In one such test, putting the holes twice as far apart cut those by 30%, and the line by 0.11 eV. The hole draws much of an electron from the slab, although its species has no bond to the surface. That state may be weak in a spectrum, whose main line would then lie higher.", "binding_energy_eV": {"r²SCAN": 287.28, "RPBE": 287.07, "PBEsol": 287.12}, "shifts": [{"from": "free HfCp(NMe2)3's C bonded to 3 H and N", "eV": {"r²SCAN": 1.54, "RPBE": 1.24, "PBEsol": 1.41}, "initial-state_part_in_r²SCAN_eV": 2.52, "final-state_part_in_r²SCAN_eV": -0.98}], "in_r²SCAN": {"bader_charge_without_and_with_the_hole_e": [0.35, -0.83], "species'_gain_of_bader_electrons_with_the_hole": 0.79, "range_of_the_like_atoms'_initial-state_shifts_from_this_one_eV": [-0.11, 0.2], "correction_for_the_hole's_images_already_included_eV": -0.01}}, {"line": "N 1s", "atom": "N5", "which_is": "N in C11H24HfN3 (which has no bond to the surface), bonded to 2 C and Hf", "atoms_like_it_with_itself": 2, "bond_lengths_ang": {"C": [1.45, 1.46], "Hf": [1.99]}, "height_over_the_clean_face's_outermost_heavy_atom_ang": 4.1, "doubt": "With a hole in every cell the work function is under 2 eV, so the species probably draws too many electrons. In one such test, putting the holes twice as far apart cut those by 30%, and the line by 0.11 eV. The hole draws much of an electron from the slab, although its species has no bond to the surface. That state may be weak in a spectrum, whose main line would then lie higher.", "binding_energy_eV": {"r²SCAN": 399.22, "RPBE": 399.2, "PBEsol": 399.28}, "shifts": [{"from": "free HfCp(NMe2)3's N bonded to 2 C and Hf (the mean of 3 such atoms, at 402.88 eV in r²SCAN, which lie from 402.71 to 402.98)", "eV": {"r²SCAN": 1.34, "RPBE": 1.22, "PBEsol": 1.23}, "initial-state_part_in_r²SCAN_eV": 2.76, "final-state_part_in_r²SCAN_eV": -1.42}], "in_r²SCAN": {"bader_charge_without_and_with_the_hole_e": [-1.27, -1.19], "species'_gain_of_bader_electrons_with_the_hole": 0.58, "correction_for_the_hole's_images_already_included_eV": -0.06}}, {"line": "C 1s", "atom": "C6", "which_is": "C in C11H24HfN3 (which has no bond to the surface), bonded to H, 2 C and Hf", "atoms_like_it_with_itself": 5, "bond_lengths_ang": {"H": [1.08], "C": [1.42, 1.42], "Hf": [2.48]}, "height_over_the_clean_face's_outermost_heavy_atom_ang": 5.3, "doubt": "With a hole in every cell the work function is under 2 eV, so the species probably draws too many electrons. In one such test, putting the holes twice as far apart cut those by 30%, and the line by 0.11 eV. The hole draws much of an electron from the slab, although its species has no bond to the surface. That state may be weak in a spectrum, whose main line would then lie higher.", "binding_energy_eV": {"r²SCAN": 285.76, "RPBE": 285.69, "PBEsol": 285.73}, "shifts": [{"from": "free HfCp(NMe2)3's C bonded to H, 2 C and Hf", "eV": {"r²SCAN": 0.83, "RPBE": 0.7, "PBEsol": 0.78}, "initial-state_part_in_r²SCAN_eV": 2.33, "final-state_part_in_r²SCAN_eV": -1.5}], "in_r²SCAN": {"bader_charge_without_and_with_the_hole_e": [-0.19, -1.3], "species'_gain_of_bader_electrons_with_the_hole": 0.75, "range_of_the_like_atoms'_initial-state_shifts_from_this_one_eV": [-0.23, 0.11], "correction_for_the_hole's_images_already_included_eV": -0.05}}, {"line": "Ru 3d5/2", "atom": "Ru7", "which_is": "surface Ru bonded to 2 H and 9 Ru", "atoms_like_it_with_itself": 3, "bond_lengths_ang": {"H": [1.88, 1.88], "Ru": "2.59 to 2.73"}, "height_over_the_clean_face's_outermost_heavy_atom_ang": 0.0, "binding_energy_eV": {"r²SCAN": 279.72, "RPBE": 279.73, "PBEsol": 279.72}, "shifts": [{"from": "the substrate's own line", "eV": {"r²SCAN": -0.28, "RPBE": -0.27, "PBEsol": -0.27}, "initial-state_part_in_r²SCAN_eV": -0.22, "final-state_part_in_r²SCAN_eV": -0.06}], "in_r²SCAN": {"bader_charge_without_and_with_the_hole_e": [0.08, -0.22], "correction_for_the_hole's_images_already_included_eV": 0.0}}], "agreement_of_the_functionals": {"shifts_whose_sign_they_agree_on": 7, "shifts_whose_sign_they_disagree_on": 0, "their_mean_span": "0.15 eV, or 12% of the shifts' mean size"}, "clean_face's_top_atoms'_binding_energies_in_r²SCAN_eV": ["Ru bonded to 3 H and 9 Ru, 0.0 Å deep: 279.77", "Ru bonded to 12 Ru, 2.1 Å deep: 280.10"], "structure": {"about": "In Å, with z along the outward normal. The atoms with lines are numbered, and the rest of the species and the slab's nearest atoms follow.", "cell_ang": [[10.788, 0.0, 0.0], [-5.394, 9.343, 0.0], [0.0, 0.0, 25.0]], "atoms": ["Hf1 0.00 0.00 0.00", "N2 -1.94 -0.21 -1.24", "C3 2.55 1.87 -0.76", "C4 -0.70 1.88 2.42", "N5 1.17 1.53 -0.52", "C6 2.12 -1.15 0.59", "Ru7 -2.48 -1.53 -4.70", "H -1.72 -0.24 -2.25", "C 1.89 -1.48 -0.76", "C 1.09 -1.74 1.37", "C 0.22 -2.42 0.49", "C 0.71 -2.26 -0.83", "H 2.48 -1.18 -1.62", "H 2.93 -0.55 0.97", "H 0.98 -1.66 2.45", "H -0.66 -2.97 0.77", "H 0.28 -2.67 -1.73", "C 0.30 2.68 -0.70", "H 0.59 3.51 -0.05", "H 0.31 3.04 -1.74", "H -0.75 2.44 -0.45", "H 3.18 0.98 -0.79", "H 2.67 2.39 -1.72", "H 2.93 2.54 0.03", "C -1.69 -0.27 2.54", "N -0.89 0.62 1.72", "H -1.80 -1.25 2.07", "H -1.24 -0.42 3.53", "H -2.71 0.13 2.70", "H -0.25 1.72 3.41", "H -0.04 2.54 1.86", "H -1.65 2.41 2.57", "C -2.67 -1.47 -0.95", "C -2.88 0.93 -1.06", "H -2.07 -2.33 -1.25", "H -2.89 -1.52 0.12", "H -3.60 -1.50 -1.51", "H -3.08 1.07 0.00", "H -3.81 0.73 -1.60", "H -2.45 1.84 -1.49", "H -3.83 -2.32 -3.65", "H -1.14 -2.32 -3.64", "H -3.84 -7.02 -3.65", "H 1.57 -2.33 -3.66", "H 0.19 0.00 -3.62", "H -7.87 0.00 -3.63", "H -1.12 -7.01 -3.63", "H -1.16 2.31 -3.63", "H -5.18 -4.66 -3.63", "H -5.16 -0.01 -3.63", "Ru -3.84 -0.78 -6.78", "Ru -1.14 -0.78 -6.78", "H -3.82 2.33 -3.65", "Ru -2.49 -3.11 -6.77", "Ru -3.81 0.77 -4.69", "Ru -1.16 0.77 -4.69", "Ru 0.20 -1.54 -4.67", "Ru -5.17 -1.54 -4.66", "Ru -1.14 -3.90 -4.66", "Ru -3.83 -3.90 -4.67", "H 0.22 -4.66 -3.62", "Ru -5.18 -6.22 -4.67", "H -6.53 -2.33 -3.63", "H -2.48 -4.66 -3.61"]}, "run_times": ["the ground state of a slab in VASP, in PBEsol and then RPBE and then r²SCAN (118 atoms): 2,665 s on 16 vCPUs (AMD EPYC).", "a core hole of a slab in VASP, in PBEsol and then RPBE and then r²SCAN, 7 runs (118 atoms): 2,377 to 4,876 s each on 16 vCPUs (AMD EPYC, Intel Xeon)."]}